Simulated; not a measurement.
{"material": "amorphous Ge₁₁Si₅Te₆₈Se₁₆", "family": "infrared chalcogenide glasses", "design": {"base": "Te", "second": "Ge", "second_percent": 11, "third": "Se", "third_percent": 16, "fourth": "Si", "fourth_percent": 5}, "nominal_atomic_percent": {"Ge": 11.0, "Se": 16.0, "Si": 5.0, "Te": 68.0}, "method": "One cell of this glass, which learned potentials quenched from the melt and DFT then relaxed. One cell's values scatter about the glass's. The melts were cooled under a load, which was chosen to bring six trial glasses near their measured densities. So fast a quench leaves more disorder than a real glass has, and the composition may really crystallise or unmix. VASP then calculated the cells in r²SCAN+rVV10 at one k-point, without spin. A cell counts as relaxed if no force is over 0.15 eV/Å. A learned potential proposes how the ions follow a strain or a field, and directions in which it slides are pinned. That can leave one cell's modulus a fifth too high. The moduli are Voigt's averages, an upper bound. Neighbours are counted within 0.4 Å of the sum of their covalent radii but not across four-membered rings, and their means are over the atoms. The mean bond length averages each kind of bond's median. The formation energy is from the elements' crystals and molecules, whose runs had their own cutoff and k-meshes, with no correction. The electrons' responses are plain r²SCAN's. The spectrum is of independent electrons on a finer mesh, with the empty bands raised by HSE06's shift. Tauc's line is fitted where α is 100,000 to 400,000 per cm. The index is at 1550 nm, from that spectrum alone. The index leaves out the defects' absorption, below the Tauc gap or under 0.25 eV in r²SCAN. A nearly gapless cell's index can be a fifth from the others'.", "check_against_measurements": {"summary": "Against measurements on chalcogenide films and glasses, this method's mean error, and its root-mean-square error in a change, were: density 3% low and 4% (32 cases, and 1 with no value); Young's modulus 14% low and 20% (32 cases); index 7% high and 11% (18 cases); dielectric constant κ 4% high and 24% (8 cases, and 2 with no value); Tauc gap 22% low and 29% (27 cases). Over amorphous materials of all sorts, they were 1% high and 2% for 50 bond lengths, and 1% high and 13% for 53 coordination numbers. Between like materials the Tauc gap did no better than predicting no change. There were too few cases to judge dielectric constant κ. No formation energy or thermal conductivity was compared.", "properties": {"density": {"bar": "met", "least_change_taken_as_resolved": "10%"}, "Young's modulus": {"bar": "missed, with an error in a change of 20%, against a bar of 13% and 44% for predicting no change", "least_change_taken_as_resolved": "22%"}, "refractive index": {"bar": "missed, with an error in a change of 11%, against a bar of 3.5% and 22% for predicting no change", "least_change_taken_as_resolved": "13%"}, "mean bond length": {"bar": "missed, with an error in a change of 2.7% among films, against a bar of 2% and 22% for predicting no change", "least_change_taken_as_resolved": "4%"}, "mean coordination number": {"bar": "missed, with an error in a change of 13% (15% among films), against a bar of 10% and 69% for predicting no change", "least_change_taken_as_resolved": "17%"}}, "failed": {"Tauc gap, between like materials": "an error in a change of 29%, against a bar of 9% and 24% for predicting no change"}}, "atoms_in_the_cell": {"Ge": 11, "Se": 16, "Si": 5, "Te": 68}, "density_g_per_cm3": 5.151, "youngs_modulus_gpa": 15.907, "mean_coordination": 2.36, "mean_bond_length_angstrom": 2.635, "formation_energy_ev_per_atom": 0.018, "static_dielectric_constant": 22.431, "refractive_index": 4.057, "tauc_gap_ev": 0.696, "bulk_modulus_gpa": 13.878, "shear_modulus_gpa": 6.076, "electronic_dielectric_constant": 14.279, "hse06_gap_between_levels_at_gamma_ev": 0.652, "failures": [], "structure_from_the_learned_potential": {"cubic_cell_side_angstrom": 15.119, "positions_angstrom": {"Ge": [[6.511, 9.839, 8.28], [5.497, 3.327, 0.066], [12.39, 5.866, 9.351], [4.961, 4.719, 4.796], [5.117, 2.407, 9.424], [3.968, 12.598, 8.415], [2.301, 1.23, 1.189], [9.091, 10.193, 5.517], [5.736, 11.675, 5.315], [10.222, 13.987, 14.365], [0.244, 8.445, 14.066]], "Se": [[5.234, 9.577, 6.299], [13.39, 8.995, 12.891], [14.321, 9.524, 8.537], [2.952, 11.617, 2.69], [4.997, 1.976, 7.061], [3.213, 14.506, 15.092], [2.649, 10.609, 8.709], [6.469, 1.167, 14.783], [11.611, 7.96, 10.249], [8.238, 2.984, 2.633], [5.795, 8.193, 9.853], [8.767, 9.241, 7.683], [1.897, 0.006, 3.223], [5.601, 13.946, 2.646], [4.252, 13.352, 6.169], [2.865, 3.253, 9.626]], "Si": [[0.591, 11.264, 8.047], [3.374, 13.774, 2.137], [8.401, 1.582, 0.82], [2.898, 2.824, 7.382], [5.214, 11.722, 2.95]], "Te": [[0.35, 2.391, 15.026], [14.573, 12.282, 11.924], [2.019, 9.007, 12.242], [13.239, 6.505, 3.275], [2.316, 6.703, 2.482], [2.46, 2.152, 12.916], [4.016, 2.933, 2.132], [2.852, 14.44, 9.872], [8.869, 10.808, 12.256], [6.616, 6.004, 6.574], [10.81, 5.589, 2.136], [4.501, 6.584, 8.239], [2.534, 11.519, 13.176], [14.475, 3.973, 3.815], [11.736, 8.085, 14.579], [11.094, 0.716, 7.293], [7.747, 1.564, 4.719], [14.515, 13.167, 9.247], [6.311, 12.144, 9.457], [12.912, 6.028, 6.803], [6.1, 10.122, 1.182], [8.78, 4.261, 8.271], [5.241, 11.366, 13.927], [14.69, 5.625, 10.581], [11.543, 11.791, 14.697], [12.872, 13.155, 1.76], [13.519, 0.085, 4.165], [10.537, 0.604, 4.53], [2.559, 4.952, 6.079], [9.109, 7.662, 10.4], [8.183, 12.608, 5.364], [14.598, 1.24, 10.389], [11.67, 10.016, 5.447], [12.57, 5.456, 14.511], [0.381, 9.605, 1.269], [5.288, 0.173, 10.79], [9.853, 2.829, 14.317], [6.751, 6.884, 13.66], [13.185, 13.385, 6.305], [7.956, 8.795, 3.605], [9.445, 6.155, 4.568], [0.083, 12.287, 0.562], [0.482, 8.272, 4.688], [3.313, 6.553, 15.006], [10.138, 11.773, 9.917], [14.797, 14.749, 13.214], [4.651, 7.21, 3.787], [7.165, 5.258, 0.738], [10.966, 3.78, 10.068], [9.541, 10.252, 1.71], [13.73, 3.42, 11.928], [0.421, 11.984, 5.649], [1.165, 1.118, 6.651], [13.285, 2.374, 1.954], [11.928, 0.916, 13.866], [4.274, 4.189, 13.022], [7.945, 13.19, 13.26], [6.977, 3.843, 10.547], [8.53, 15.06, 8.123], [11.193, 14.009, 10.987], [0.392, 5.915, 14.633], [9.071, 0.826, 10.659], [12.026, 9.49, 2.747], [0.613, 7.682, 7.37], [9.333, 14.548, 1.683], [14.251, 2.488, 7.826], [9.019, 5.762, 12.412], [10.905, 4.242, 6.021]]}}, "structure_relaxed_by_dft": {"cubic_cell_side_angstrom": 15.194, "positions_angstrom": {"Ge": [[6.603, 10.054, 8.273], [5.315, 3.435, 15.06], [12.551, 6.12, 9.525], [5.533, 4.391, 5.254], [4.92, 2.33, 9.744], [3.908, 12.631, 8.502], [2.164, 1.278, 1.176], [9.158, 10.571, 5.523], [5.692, 11.813, 5.327], [9.952, 14.018, 14.44], [0.093, 8.458, 14.387]], "Se": [[5.443, 9.627, 6.239], [13.249, 8.866, 13.265], [14.563, 9.304, 8.29], [2.878, 11.778, 2.627], [5.023, 1.787, 7.395], [3.162, 14.682, 15.16], [2.826, 10.483, 8.702], [6.295, 1.242, 14.831], [11.678, 8.226, 10.274], [8.033, 2.962, 2.777], [5.901, 8.427, 9.897], [8.938, 9.664, 7.747], [1.816, 0.114, 3.228], [5.493, 14.141, 2.741], [3.984, 13.299, 6.204], [2.687, 3.214, 9.694]], "Si": [[0.754, 11.095, 8.054], [3.292, 13.954, 2.141], [8.161, 1.619, 0.909], [2.914, 2.678, 7.478], [5.137, 11.896, 2.988]], "Te": [[0.144, 2.259, 15.082], [14.56, 12.286, 11.882], [1.867, 8.985, 12.522], [13.322, 6.519, 3.339], [2.864, 6.257, 2.723], [2.025, 2.061, 12.914], [3.893, 3.05, 2.043], [2.723, 14.342, 10.076], [9.143, 11.043, 11.87], [6.954, 6.016, 7.026], [10.963, 5.38, 2.201], [4.65, 6.767, 8.353], [2.534, 11.508, 13.39], [14.956, 4.213, 3.949], [11.717, 7.583, 14.947], [11.375, 0.729, 7.272], [7.681, 1.461, 4.843], [15.004, 13.105, 9.241], [6.342, 12.406, 9.362], [12.836, 6.079, 6.91], [6.083, 10.269, 1.283], [8.241, 3.698, 8.444], [5.196, 11.504, 14.098], [14.874, 5.725, 10.677], [11.398, 11.888, 14.64], [12.751, 13.218, 1.553], [13.474, 15.192, 4.25], [10.498, 0.513, 4.616], [2.98, 4.837, 6.141], [9.25, 7.524, 10.133], [8.112, 12.951, 5.341], [14.577, 1.666, 9.448], [11.781, 10.202, 5.199], [12.982, 5.12, 14.639], [0.362, 9.733, 1.431], [5.103, 0.143, 11.133], [9.743, 3.014, 14.672], [6.909, 7.023, 13.607], [12.96, 12.645, 6.239], [8.015, 9.037, 3.721], [9.485, 6.076, 4.548], [15.117, 12.368, 0.387], [0.68, 8.109, 4.542], [3.274, 7.391, 0.31], [10.502, 12.137, 9.669], [14.902, 14.764, 13.167], [5.329, 6.719, 3.784], [7.051, 5.325, 0.559], [11.102, 4.017, 10.229], [9.519, 10.154, 1.591], [13.7, 3.304, 11.521], [0.45, 12.168, 5.736], [1.125, 1.121, 6.614], [13.439, 2.288, 2.613], [11.504, 0.954, 13.919], [3.868, 4.211, 13.038], [8.038, 13.369, 12.781], [6.735, 3.909, 10.744], [8.905, 0.473, 8.538], [11.889, 13.989, 11.105], [0.573, 5.973, 15.004], [9.999, 0.987, 11.108], [12.102, 9.346, 2.271], [0.859, 7.439, 7.25], [8.981, 14.536, 1.608], [14.536, 3.293, 7.012], [9.126, 5.778, 12.285], [10.827, 4.26, 6.13]]}}, "run_times": ["melt and quench on a learned NEP in LAMMPS, and an anneal on PET-MAD-S 1.6, 6 runs (100 atoms): 645 to 1,289 s each on 4 vCPUs (AMD EPYC, Intel Xeon).", "r²SCAN+rVV10 relaxation in VASP, 6 runs (100 atoms): 1,452 to 3,169 s each on 16 vCPUs (AMD EPYC, Intel Xeon).", "r²SCAN response to a field in VASP, with no result, 2 runs: 108 to 248 s each on 16 vCPUs (AMD EPYC).", "r²SCAN+rVV10 elastic constants in VASP, 6 runs (100 atoms): 1,220 to 1,655 s each on 16 vCPUs (AMD EPYC, Intel Xeon).", "HSE06 levels in VASP, 4 runs (100 atoms): 247 to 334 s each on 16 vCPUs (AMD EPYC).", "r²SCAN optical spectrum in VASP, 4 runs (100 atoms): 827 to 1,310 s each on 16 vCPUs (AMD EPYC).", "r²SCAN response to a field in VASP, 2 runs (100 atoms): 1,619 to 3,864 s each on 16 vCPUs (Intel Xeon).", "r²SCAN+rVV10 force constants in VASP, 2 runs (100 atoms): 648 to 854 s each on 16 vCPUs (AMD EPYC, Intel Xeon)."]}